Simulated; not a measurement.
{"formula": "C8H10Ag2N6O4S", "space_group": "C2/c", "property": "orbital make-up of the electronic states", "method": {"name": "r²SCAN+rVV10, with Löwdin's projections of the states", "program": "our DFT code", "known_error": "In our tests on 61 crystals, our DFT code and VASP agreed within 0.05 eV on a centre and 1 point on a share nine times in ten, but another choice of orbitals often changes a share by 10 to 60% of itself, and typically moves a centre by 0.1 eV, or by 0.3 for an early metal's d and 0.7 for a metal's p."}, "notes": ["Our DFT code projects the states on free atoms' orbitals, made orthogonal by Löwdin's method, and our own script averages over energy, so counts and shares are approximate.", "A shell's centre is the mean energy of the middle 80% of its filled states, over all its element's atoms, and its marks are the means around their 10% and 90% points. Its count includes its share of the bonds, so a formally empty shell has one too.", "What a shell has below the lowest energy that is counted, as in the 2s bands of N, O and F, is left out, so its count can be short.", "Energies are from the valence-band top, and states are counted down to −12 eV. A shell may have gaps between its marks, so its centre is a mean and needn't be a level. Weight in a distant band can pull a mark far out, and the centre too.", "The shares of the highest filled and the lowest empty state are means over any states that are degenerate with them. Those within 0.3 eV can differ, since a flatter band nearby can outweigh that state.", "The rest of the states lies in shells that aren't named, such as most elements' outer s, or in no orbital, as between the atoms. Most metals' empty p shells aren't projected on, so their neighbours' counts and shares take in part of that weight.", "The remaining notes are on the crystal's structure and ground state.", "r²SCAN+rVV10 puts Cu's and Ag's filled d levels too high, so such a compound's gap is typically 0.6 to 1.1 eV too narrow, and can close."], "structure": {"cell": {"a": 13.582, "b": 8.248, "c": 11.159, "beta": 108.29}, "sites": [["Ag", "8f", 0.2429, 0.1961, 0.2944], ["C", "8f", 0.0682, 0.2938, 0.9642], ["C", "8f", 0.1124, 0.4128, 0.0523], ["C", "8f", 0.1132, 0.2692, 0.8705], ["C", "8f", 0.2292, 0.4751, 0.9492], ["O", "8f", 0.0432, 0.0399, 0.1704], ["O", "8f", 0.0833, 0.249, 0.3324], ["N", "8f", 0.1917, 0.4964, 0.5452], ["N", "8f", 0.1921, 0.0705, 0.5613], ["N", "8f", 0.1932, 0.3581, 0.8619], ["H", "8f", 0.0058, 0.2181, 0.9722], ["H", "8f", 0.084, 0.436, 0.1315], ["H", "8f", 0.087, 0.1732, 0.8012], ["H", "8f", 0.1446, 0.0178, 0.6055], ["H", "8f", 0.1529, 0.1324, 0.4807], ["S", "4e", 0, 0.1432, 0.25]], "relaxed_in": "r²SCAN+rVV10", "starting_structure": "a measured one from the Crystallography Open Database"}, "values": {"filled_shells": {"Ag 4d": {"electrons_per_atom": 9.9, "centre_eV": -1.86, "lower_mark_eV": -3.7, "upper_mark_eV": -0.5}, "C 2p": {"electrons_per_atom": 2.4, "centre_eV": -5.85, "lower_mark_eV": -9.5, "upper_mark_eV": -2.1}, "O 2p": {"electrons_per_atom": 4.9, "centre_eV": -3.37, "lower_mark_eV": -7.3, "upper_mark_eV": -0.8}, "N 2p": {"electrons_per_atom": 3.7, "centre_eV": -5.22, "lower_mark_eV": -9.7, "upper_mark_eV": -1.1}, "H 1s": {"electrons_per_atom": 0.6, "centre_eV": -6.96, "lower_mark_eV": -9.9, "upper_mark_eV": -4.2}, "S 3p": {"electrons_per_atom": 1.2, "centre_eV": -6.57, "lower_mark_eV": -7.6, "upper_mark_eV": -4.4}}, "shares_within_0.3_eV_of_the_valence_band_top_percent": {"Ag 4d": 45, "N 2p": 26, "O 2p": 16, "C 2p": 4, "H 1s": 1, "the rest": 7}, "shares_within_0.3_eV_of_the_conduction_band_bottom_percent": {"C 2p": 58, "N 2p": 34, "Ag 4d": 2, "the rest": 6}, "shares_of_the_highest_filled_state_percent": {"Ag 4d": 46, "N 2p": 28, "O 2p": 13, "C 2p": 3, "H 1s": 1, "the rest": 8}, "shares_of_the_lowest_empty_state_percent": {"C 2p": 58, "N 2p": 34, "Ag 4d": 2, "the rest": 6}}, "ground_state": {"method": "r²SCAN+rVV10", "program": "our DFT code", "energy_above_hull_meV_per_atom": 191, "magnetic_order": "none"}, "run_times": {"this_property": ["Our DFT code, r²SCAN+rVV10 single point with density of states (62 atoms, 48 k-points, 384-point k-mesh for the density of states): 4.7 min on 16 vCPUs (Intel Xeon)."]}}